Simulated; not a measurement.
{"formula": "Ra2ScAmO6", "space_group": "Fm-3m", "property": "orbital make-up of the electronic states", "method": {"name": "r²SCAN, with Löwdin's projections of the states", "program": "our DFT code", "known_error": "In our tests on 61 crystals, our DFT code and VASP agreed within 0.05 eV on a centre and 1 point on a share nine times in ten, but another choice of orbitals often changes a share by 10 to 60% of itself, and typically moves a centre by 0.1 eV, or by 0.3 for an early metal's d and 0.7 for a metal's p."}, "notes": ["Our DFT code projects the states on free atoms' orbitals, made orthogonal by Löwdin's method, and our own script averages over energy, so counts and shares are approximate.", "A shell's centre is the mean energy of the middle 80% of its filled states, over all its element's atoms, and its marks are the means around their 10% and 90% points. Its count includes its share of the bonds, so a formally empty shell has one too.", "What a shell has below the lowest energy that is counted, as in the 2s bands of N, O and F, is left out, so its count can be short.", "Energies are from the valence-band top, and states are counted down to −12 eV. A shell may have gaps between its marks, so its centre is a mean and needn't be a level. Weight in a distant band can pull a mark far out, and the centre too.", "In reality the 5f states of Am are much changed by spin–orbit coupling and by correlation, which are left out, so their figures are only a rough guide.", "The shares of the highest filled and the lowest empty state are means over any states that are degenerate with them. Those within 0.3 eV can differ, since a flatter band nearby can outweigh that state.", "The rest of the states lies in shells that aren't named, such as most elements' outer s, or in no orbital, as between the atoms. Most metals' empty p shells aren't projected on, so their neighbours' counts and shares take in part of that weight.", "The empty d shell of Ra is projected on for the shares, and not for the counts.", "The d shells of Ra, Sc and Am are wide enough to take in part of the neighbours' states, so their weight in the filled states can be too high.", "The remaining notes are on the crystal's structure and ground state.", "Nearly all the compounds of Am and Ra from which the hull is built are copies of like elements' compounds, so a missing competing phase is likelier than usual.", "A partly filled 5f shell has several states in r²SCAN, and a calculation can end in one that is up to 0.1 eV per atom above the lowest, with another gap and another ranking of the magnetic orders. In our tests against measurement, r²SCAN bound trivalent americium too weakly, by about 0.8 eV for each Am atom, and tetravalent by 0.4. So it can make americium divalent where it really isn't.", "r²SCAN puts the filled 5f levels of americium too high and the empty ones too low, so the real gap may be much wider than r²SCAN's, as it was by 1.5 to 2 eV in our tests of three dioxides.", "With spin–orbit coupling a gap in r²SCAN is usually too narrow, so it needn't be nearer the real one than the gap without.", "r²SCAN can choose the wrong magnetic order, or give one to a crystal that really has none."], "caution": "The crystal's structure or ground state is in some doubt; see the notes after the results.", "values": {"filled_shells": {"Sc 3d": {"electrons_per_atom": 1.2, "centre_eV": -2.75, "lower_mark_eV": -4.4, "upper_mark_eV": -1.5}, "Am 6d": {"electrons_per_atom": 1.6, "centre_eV": -3.33, "lower_mark_eV": -8.1, "upper_mark_eV": -2.3}, "Am 5f": {"electrons_per_atom": 5.8, "centre_eV": -1.31, "lower_mark_eV": -2.7, "upper_mark_eV": -0.2}, "O 2p": {"electrons_per_atom": 4.9, "centre_eV": -2.15, "lower_mark_eV": -3.5, "upper_mark_eV": -0.8}}, "shares_within_0.3_eV_of_the_valence_band_top_percent": {"Am 5f": 56, "O 2p": 38, "Ra 6d": 3, "Sc 3d": 1, "the rest": 2}, "shares_within_0.3_eV_of_the_conduction_band_bottom_percent": {"Am 5f": 59, "O 2p": 32, "Sc 3d": 3, "the rest": 6}, "shares_of_the_highest_filled_state_percent": {"Am 5f": 49, "O 2p": 48, "the rest": 2}, "shares_of_the_lowest_empty_state_percent": {"Am 5f": 62, "O 2p": 29, "Sc 3d": 3, "the rest": 7}}, "structure": {"cell": {"a": 8.539}, "sites": [["Ra", "8c", 0.25, 0.25, 0.25], ["Sc", "4a", 0, 0, 0], ["Am", "4b", 0.5, 0.5, 0.5], ["O", "24e", 0.2495, 0, 0]], "relaxed_in": "r²SCAN", "starting_structure": "a guess, made by putting other elements into another crystal's structure, with its cell estimated from like compounds, by learned potentials and a fit to DFT's volumes"}, "ground_state": {"method": "r²SCAN", "program": "our DFT code", "energy_above_hull_meV_per_atom": 0, "magnetic_order": "antiferromagnetic"}, "notes_on_the_results": {"notes": ["The remaining notes are on the crystal's structure and ground state.", "The ground state's moments on americium are the spins alone, without the orbital moments that spin–orbit coupling brings. The real moments on americium, and their order, may be quite different, or they may vanish."]}, "run_times": {"this_property": ["Our DFT code, r²SCAN single point with density of states, 2 runs (20 atoms, 5×5×5 k-mesh, 11×11×11 k-mesh for the density of states, spin-polarised): 92 to 95 s each on 16 vCPUs (Intel Xeon).", "Of these, the runs added for the analysis of the shells (methods run: r²SCAN) used 25 vCPU-minutes.", "Of these, the runs added for the analysis of the band edges (methods run: r²SCAN) used 25 vCPU-minutes.", "A calculation may also rest on runs that weren't added for it."]}}